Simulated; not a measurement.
{"material": "amorphous SiO₂/largely crystalline HfO₂ with an oxide layer of 50% Ta and 50% Zr, at 10.9×10¹⁴ cations/cm²", "family": "thinner and thicker dipole layers between amorphous silica and largely crystalline hafnia", "design": {"dopant": "Ta", "codopant": "Zr", "share": 50, "cations": 12}, "added_cations_1e14_per_cm2": {"Ta": 5.44, "Zr": 5.44}, "method": "Learned potentials made this structure. NEP89 quenched the two films, and PET-MAD relaxed them, and then, with every mass set to 25 u, melted the middle of the stack at 5000 K, held it at 3200 K for 4.5 ps, cooled it to 1400 K in 9 ps and then to 100 K, and relaxed it. r²SCAN at 500 eV (PAW, Γ point, dipole correction) then relaxed it for up to 12 steps, towards 0.12 eV/Å. Atoms tagged 0 stayed where the potentials put them, and those tagged 2 moved as one body. The undoped stacks' and crystalline oxides' values were calculated beforehand in the DFT code, with the same PAW files. A threshold shift is the vacuum step of a blank, which is the same stack with a layer of HfO₂, less this stack's. The blank's layer has as many cations as this one. What HSE06 adds to the blank is taken from a blank with eight. No cell was tested for whether bonds still join the silica to the hafnia.", "check_against_measurements": "At this dose the method failed its check. With La, Al and Y, mean shifts from the blank were 0.37 V off, where predicting no shift gives 0.29, though the three came out in the measured order. From the stack with no layer, which wasn't the check's zero, they were 0.20 V off. The measured values were interpolated or scaled from other doses, and the other elements and quantities are unchecked at this one. Measured with Ta alone, in other stacks: about +0.1 V from a cap of unknown dose (Sato et al., VLSI Symposium 2008). No measured shift was compared for Zr.", "limits": "There is no silicon channel, gate metal or fixed charge, and the layer was put at the interface by hand. The potentials have no explicit long-range electrostatics. PET-MAD's energies favour large dipoles more than r²SCAN's do, so it probably exaggerates differences between layers. The slab's free faces can set its gap. The melt's height is fixed by an assumed volume for each oxide, which the added thickness mostly repeats.", "note": "This is one small glass. Its step scatters from glass to glass by 0.6 to 1.2 V, depending on the layer, so only the mean of many is a prediction. A state's shares are as the DFT code divides it among the atoms, and another division would give other shares.", "zero_of_the_shifts": "The blank only adds HfO₂ to HfO₂, which should shift nothing, yet its vacuum step lies 0.41 ± 0.05 V from that of the stack with no layer, for an unknown cause. So the zero of these shifts is unsure by about that much, and those from the blank were mostly more negative than the measured ones. This layer's mean shift is negative from the blank and positive from the stack with no layer, so the calculation doesn't show which way it moves a threshold.", "threshold_shift_of_all_cells_V": {"mean": -0.177, "standard_error": 0.065, "cells": 128, "mean_from_the_stack_with_no_layer": 0.232}, "r2SCAN": {"vacuum_step_hafnia_less_silica_eV": -1.934, "slab_gap_eV": 3.312, "highest_filled_state_shares": {"O": 0.96, "Si": 0.0, "Hf": 0.04, "Ta": 0.0, "Zr": 0.0}, "lowest_empty_state_shares": {"O": 0.37, "Si": 0.0, "Hf": 0.09, "Ta": 0.51, "Zr": 0.02}, "threshold_shift_V": -0.137, "largest_force_left_eV_per_angstrom": 0.119, "dopants": {"Ta": {"effective_coordination_number": 4.92, "oxygen_bond_angstrom": 1.929, "share_of_its_oxygens_on_Si": 0.38, "share_of_its_oxygens_on_Hf": 0.31}, "Zr": {"effective_coordination_number": 5.43, "oxygen_bond_angstrom": 2.078, "share_of_its_oxygens_on_Si": 0.25, "share_of_its_oxygens_on_Hf": 0.43}}, "Si_O_Si_bridges": 39, "oxygens_on_one_Si": 18, "O_O_bonds": 0}, "structure_from_the_learned_potentials": {"cell_angstrom": [10.5, 10.5, 31.0], "elements": "O O O Si O O Si Si O O O O O O Si O O Si Si O O O Si O O Si Si Si Si O O O Si Si O O O O O O O O O Si O Si O O O O O O Si Si Si O Si O Si O Si O O Si O Si Si O O O O O O O Hf Hf O O O Hf O O O Hf O Hf Hf O O O O Hf O Hf O O Hf O Hf O Hf O O Hf O Hf O O O O O O Hf O O O O Hf Hf Hf O O O O O Hf O Hf O O O Hf Hf Hf O O Hf O Hf O O O O O O Ta O Ta O O O Zr O O O Ta O O O O O Ta Ta Zr O O O Zr O O Zr O O O O O O O Zr O O Ta Zr", "tags": "010101000100110001111001111100000010100001110011001100111000000011110011212111122111122221111111211112222122122221112211222111121211211221221121111111111111111111111111111111111111111", "positions_angstrom": [[1.491, 1.993, 8.796], [2.942, 3.269, 10.717], [9.067, 2.102, 5.291], [4.873, 3.185, 13.528], [9.126, 8.83, 7.448], [4.056, 8.434, 12.654], [10.117, 4.784, 8.172], [3.852, 3.66, 6.46], [1.049, 8.034, 7.515], [5.248, 8.639, 9.996], [8.272, 7.332, 5.448], [5.706, 0.946, 8.018], [7.13, 2.067, 9.818], [0.354, 10.174, 8.878], [5.2, 6.271, 7.074], [8.322, 10.027, 5.253], [3.523, 3.583, 8.02], [0.55, 1.01, 9.747], [5.728, 5.722, 16.486], [3.397, 3.819, 13.575], [7.606, 7.856, 10.979], [2.605, 4.09, 5.547], [10.39, 8.672, 8.451], [1.168, 0.653, 11.214], [1.437, 4.987, 14.734], [8.318, 2.184, 10.906], [6.592, 9.094, 10.723], [2.177, 4.812, 13.29], [1.323, 4.971, 5.922], [8.034, 4.657, 5.644], [4.728, 7.453, 6.068], [4.507, 6.543, 8.522], [7.152, 0.854, 8.769], [3.943, 8.838, 6.364], [2.926, 7.634, 10.348], [4.949, 4.838, 6.37], [10.188, 4.848, 9.797], [9.481, 3.463, 7.468], [6.614, 1.457, 5.572], [8.233, 0.871, 7.55], [0.058, 4.29, 5.182], [7.39, 10.036, 9.666], [5.247, 0.915, 19.382], [4.031, 7.943, 9.201], [1.112, 4.947, 7.55], [1.286, 8.006, 5.902], [9.668, 1.776, 10.093], [4.074, 1.58, 9.579], [4.82, 10.1, 5.937], [6.773, 6.34, 7.335], [8.164, 1.367, 12.275], [10.014, 7.969, 9.855], [9.26, 3.594, 5.851], [5.319, 1.043, 6.427], [2.912, 2.664, 9.169], [4.757, 1.714, 14.218], [4.141, 2.163, 11.092], [9.29, 6.03, 7.533], [9.034, 8.709, 5.824], [0.013, 8.662, 5.174], [8.076, 6.075, 6.451], [2.578, 8.879, 5.514], [1.52, 6.485, 5.425], [8.101, 0.973, 5.927], [6.042, 3.962, 14.314], [2.799, 7.628, 11.98], [9.197, 8.013, 11.261], [1.414, 8.342, 12.374], [3.565, 8.89, 7.943], [4.25, 2.17, 6.031], [5.256, 2.976, 11.949], [6.357, 9.814, 12.174], [6.932, 5.366, 25.119], [3.519, 8.296, 17.679], [4.22, 5.604, 25.219], [4.663, 8.818, 21.611], [0.148, 7.235, 22.054], [3.942, 0.401, 16.749], [9.051, 4.424, 13.595], [4.336, 1.701, 25.259], [8.244, 0.252, 25.261], [5.499, 0.166, 21.868], [7.546, 4.192, 22.072], [9.39, 8.77, 21.45], [3.144, 2.706, 19.538], [7.001, 7.294, 24.433], [1.438, 3.56, 23.65], [5.298, 7.316, 25.652], [0.018, 3.484, 25.238], [2.773, 0.334, 18.763], [2.656, 0.835, 21.732], [1.568, 7.109, 20.574], [1.33, 1.474, 16.55], [1.245, 3.654, 20.01], [8.274, 1.329, 22.892], [8.461, 8.976, 15.166], [9.594, 9.074, 25.054], [6.804, 4.547, 16.832], [4.181, 5.177, 21.399], [3.0, 8.812, 20.42], [9.401, 1.609, 21.238], [8.06, 8.052, 25.826], [8.347, 6.176, 23.288], [9.21, 5.103, 24.813], [5.727, 1.95, 23.826], [4.332, 1.699, 21.05], [2.75, 2.11, 24.177], [4.93, 5.391, 23.404], [0.534, 1.632, 19.848], [2.366, 5.016, 24.656], [3.015, 10.493, 25.418], [8.519, 9.007, 23.344], [6.422, 3.872, 23.671], [9.056, 0.349, 17.606], [3.32, 9.285, 23.125], [2.7, 6.593, 22.177], [10.293, 6.763, 25.299], [4.209, 8.93, 24.888], [6.642, 6.827, 19.614], [7.461, 0.472, 18.77], [4.667, 3.651, 25.733], [5.528, 0.011, 25.379], [8.055, 3.291, 24.717], [9.954, 3.535, 21.047], [8.167, 7.293, 20.87], [9.085, 5.387, 21.47], [0.452, 5.551, 20.009], [9.421, 1.795, 24.596], [9.6, 6.627, 12.02], [0.242, 0.346, 25.206], [3.116, 5.939, 19.555], [6.964, 3.734, 18.889], [6.864, 0.111, 23.753], [0.882, 10.156, 12.87], [1.537, 3.72, 17.866], [2.913, 7.344, 25.114], [1.723, 0.214, 23.685], [8.117, 5.225, 19.427], [1.33, 6.821, 23.907], [5.834, 8.765, 23.486], [0.309, 1.941, 23.078], [0.031, 5.035, 23.205], [0.872, 8.79, 24.022], [4.927, 3.351, 21.9], [2.632, 10.28, 13.938], [9.795, 4.806, 11.746], [7.778, 1.638, 15.021], [4.499, 9.858, 18.357], [5.363, 6.913, 21.274], [8.492, 10.299, 20.431], [2.766, 6.136, 12.598], [7.909, 10.416, 13.618], [6.167, 10.073, 17.365], [1.559, 6.414, 17.242], [0.194, 10.341, 21.939], [8.127, 7.524, 16.236], [9.394, 9.297, 12.265], [7.855, 2.207, 19.898], [5.932, 10.137, 14.606], [4.131, 5.571, 16.169], [5.638, 8.796, 19.623], [4.414, 10.187, 13.343], [3.331, 6.474, 17.72], [7.94, 3.719, 14.987], [6.862, 2.091, 17.559], [0.984, 4.233, 12.324], [6.549, 6.744, 15.509], [5.663, 1.277, 16.076], [5.462, 6.509, 17.91], [7.801, 7.815, 18.015], [1.499, 10.371, 20.286], [9.383, 6.135, 16.122], [3.972, 0.77, 11.894], [8.325, 3.754, 11.246], [10.073, 0.41, 14.267], [0.394, 8.676, 19.914], [9.597, 3.294, 16.252], [2.292, 3.98, 21.737], [9.905, 1.256, 16.114], [4.242, 2.814, 16.808], [5.572, 4.79, 19.806], [2.802, 2.048, 17.641], [0.496, 4.871, 16.399]]}, "structure_after_r2SCAN": {"cell_angstrom": [10.5, 10.5, 31.0], "elements": "O O O Si O O Si Si O O O O O O Si O O Si Si O O O Si O O Si Si Si Si O O O Si Si O O O O O O O O O Si O Si O O O O O O Si Si Si O Si O Si O Si O O Si O Si Si O O O O O O O Hf Hf O O O Hf O O O Hf O Hf Hf O O O O Hf O Hf O O Hf O Hf O Hf O O Hf O Hf O O O O O O Hf O O O O Hf Hf Hf O O O O O Hf O Hf O O O Hf Hf Hf O O Hf O Hf O O O O O O Ta O Ta O O O Zr O O O Ta O O O O O Ta Ta Zr O O O Zr O O Zr O O O O O O O Zr O O Ta Zr", "tags": "010101000100110001111001111100000010100001110011001100111000000011110011212111122111122221111111211112222122122221112211222111121211211221221121111111111111111111111111111111111111111", "positions_angstrom": [[1.491, 1.993, 8.796], [2.999, 3.22, 10.697], [9.067, 2.102, 5.291], [5.002, 3.122, 13.391], [9.126, 8.83, 7.448], [4.127, 8.363, 12.636], [10.117, 4.784, 8.172], [3.852, 3.66, 6.46], [1.049, 8.034, 7.515], [5.277, 8.616, 9.961], [8.272, 7.332, 5.448], [5.706, 0.946, 8.018], [7.165, 2.079, 9.796], [0.325, 10.179, 8.872], [5.2, 6.271, 7.074], [8.322, 10.027, 5.253], [3.523, 3.583, 8.02], [0.566, 1.005, 9.736], [5.906, 5.596, 16.305], [3.504, 3.706, 13.459], [7.651, 7.806, 10.903], [2.605, 4.09, 5.547], [10.39, 8.672, 8.451], [1.228, 0.619, 11.175], [1.582, 4.892, 14.651], [8.349, 2.201, 10.886], [6.637, 9.047, 10.661], [2.291, 4.719, 13.195], [1.323, 4.971, 5.922], [8.034, 4.657, 5.644], [4.728, 7.453, 6.068], [4.507, 6.543, 8.522], [7.152, 0.854, 8.769], [3.943, 8.838, 6.364], [2.945, 7.629, 10.342], [4.949, 4.838, 6.37], [10.207, 4.837, 9.787], [9.481, 3.463, 7.468], [6.614, 1.457, 5.572], [8.233, 0.871, 7.55], [0.058, 4.29, 5.182], [7.416, 10.028, 9.637], [5.38, 0.767, 19.183], [4.037, 7.941, 9.189], [1.112, 4.947, 7.55], [1.286, 8.006, 5.902], [9.717, 1.814, 10.104], [4.04, 1.513, 9.503], [4.82, 10.1, 5.937], [6.773, 6.34, 7.335], [8.189, 1.343, 12.223], [10.074, 7.924, 9.839], [9.26, 3.594, 5.851], [5.319, 1.043, 6.427], [2.913, 2.647, 9.147], [4.94, 1.644, 14.072], [4.182, 2.082, 11.011], [9.29, 6.03, 7.533], [9.034, 8.709, 5.824], [0.013, 8.662, 5.174], [8.076, 6.075, 6.451], [2.578, 8.879, 5.514], [1.52, 6.485, 5.425], [8.101, 0.973, 5.927], [6.172, 3.916, 14.155], [2.862, 7.57, 11.97], [9.235, 7.959, 11.222], [1.478, 8.26, 12.405], [3.565, 8.89, 7.943], [4.25, 2.17, 6.031], [5.341, 2.897, 11.808], [6.418, 9.757, 12.114], [7.094, 5.184, 24.897], [3.702, 8.157, 17.431], [4.382, 5.421, 24.996], [4.816, 8.649, 21.396], [0.313, 7.049, 21.829], [4.073, 0.291, 16.561], [9.21, 4.387, 13.585], [4.499, 1.519, 25.036], [8.406, 0.07, 25.038], [5.642, -0.003, 21.659], [7.702, 4.02, 21.843], [9.562, 8.578, 21.231], [3.291, 2.535, 19.337], [7.164, 7.112, 24.21], [1.6, 3.377, 23.427], [5.461, 7.134, 25.429], [0.18, 3.302, 25.016], [2.917, 0.175, 18.554], [2.801, 0.657, 21.517], [1.722, 6.923, 20.336], [1.454, 1.362, 16.391], [1.389, 3.464, 19.805], [8.438, 1.143, 22.678], [8.581, 8.92, 15.03], [9.757, 8.892, 24.832], [6.959, 4.41, 16.68], [4.346, 5.011, 21.182], [3.164, 8.645, 20.186], [9.567, 1.425, 21.032], [8.223, 7.87, 25.603], [8.509, 5.994, 23.065], [9.372, 4.921, 24.59], [5.889, 1.768, 23.603], [4.472, 1.526, 20.85], [2.913, 1.928, 23.954], [5.092, 5.208, 23.182], [0.689, 1.443, 19.638], [2.528, 4.834, 24.433], [3.177, 10.31, 25.196], [8.681, 8.825, 23.121], [6.584, 3.69, 23.448], [9.196, 0.175, 17.462], [3.475, 9.111, 22.91], [2.859, 6.426, 21.949], [10.456, 6.581, 25.076], [4.372, 8.748, 24.666], [6.803, 6.673, 19.425], [7.596, 0.275, 18.612], [4.83, 3.469, 25.511], [5.69, -0.171, 25.156], [8.217, 3.108, 24.495], [10.105, 3.351, 20.834], [8.333, 7.108, 20.672], [9.258, 5.211, 21.261], [0.61, 5.364, 19.796], [9.584, 1.613, 24.373], [9.643, 6.596, 12.012], [0.404, 0.164, 24.983], [3.305, 5.802, 19.345], [7.138, 3.557, 18.748], [7.026, -0.072, 23.53], [0.975, 10.105, 12.818], [1.69, 3.59, 17.695], [3.075, 7.162, 24.892], [1.886, 0.032, 23.463], [8.291, 5.062, 19.208], [1.492, 6.639, 23.684], [5.997, 8.583, 23.263], [0.466, 1.762, 22.852], [0.191, 4.848, 22.982], [1.034, 8.608, 23.799], [5.094, 3.177, 21.67], [2.722, 10.279, 13.858], [9.866, 4.778, 11.725], [7.88, 1.555, 14.928], [4.64, 9.708, 18.157], [5.525, 6.756, 21.071], [8.649, 10.103, 20.24], [2.885, 6.061, 12.543], [7.988, 10.347, 13.518], [6.295, 9.939, 17.17], [1.706, 6.313, 17.126], [0.369, 10.144, 21.719], [8.282, 7.468, 16.11], [9.448, 9.257, 12.193], [8.013, 2.007, 19.737], [6.034, 10.042, 14.525], [4.314, 5.44, 15.968], [5.812, 8.671, 19.432], [4.508, 10.131, 13.274], [3.502, 6.332, 17.504], [8.048, 3.618, 14.895], [7.031, 1.94, 17.421], [1.073, 4.179, 12.245], [6.752, 6.618, 15.354], [5.813, 1.186, 15.942], [5.634, 6.382, 17.722], [7.949, 7.747, 17.888], [1.651, 10.179, 20.063], [9.557, 6.108, 16.032], [4.055, 0.683, 11.801], [8.351, 3.762, 11.269], [10.16, 0.382, 14.153], [0.549, 8.489, 19.686], [9.707, 3.207, 16.171], [2.454, 3.805, 21.52], [10.019, 1.167, 16.008], [4.409, 2.71, 16.644], [5.731, 4.642, 19.597], [2.962, 1.901, 17.444], [0.61, 4.794, 16.296]]}, "run_times": ["melt and quench of 2 cells with the learned potential PET-MAD, 64 runs (183 atoms): 2,191 to 5,471 s each on 4 vCPUs (AMD EPYC, Intel Xeon).", "r²SCAN relaxation, 128 runs (183 atoms): 156 to 1,100 s each on 16 vCPUs (AMD EPYC, Intel Xeon).", "HSE06 single point, 4 runs (183 atoms): 549 to 808 s each on 16 vCPUs (AMD EPYC)."]}